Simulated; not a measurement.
{"material": "Pd₅Al₃", "family": "compounds of solder joints and wire bonds", "design": {"compound": "Pd5Al3", "pad": "Pd", "solder": "Al"}, "formula": "Pd5Al3", "started_from": "a structure of the plain compound from a list of calculated crystals, which a learned potential may have relaxed", "space_group_of_that_start": "Pbam", "method": "r²SCAN, at 0 K, with the cell and atoms relaxed and without spin–orbit coupling", "check_against_measurements": {"summary": "For plain compounds the change of volume passed its check against diffraction, where differences between two missed by 1.6 percentage points (root mean square, 106 crystals), or 2.1 for those of Fe and Co (19). Differences in the heat missed calorimetry's by 11 kJ for each mole of atoms on 44 crystals, and by 9 on 8 of Fe and Co. Young's modulus was compared with measurements on 15, one of them calculated in another structure, while Fe₃Al, tried later, gave no value. The energy above rivals is unchecked.", "properties": {"change of volume": {"bar": "met", "least_change_taken_as_resolved": "2.2 percentage points"}, "heat of reaction": {"bar": "missed, with an error in a change of 11 kJ for each mole of atoms, against a bar of 8 and 27 for predicting no change", "least_change_taken_as_resolved": "11.1 kJ/mol of atoms"}, "Young's modulus": {"bar": "missed, with an error in a ratio of a factor of 1.33, against a bar of 1.22 and 1.58 for predicting no change", "least_change_taken_as_resolved": "34%"}}}, "warnings": "The compound is in the lowest of the ordered structures that were tried, which isn't always the one that is known, and it may form only when hot or under pressure. Most measured compounds of Cu, Ni, Fe and Co give out more heat than is calculated, so a positive heat needn't mean that one doesn't form. The rivals are the elements and a list of binary compounds, calculated in the same way, with no solid solutions or ternary compounds. Phonons aren't tested.", "volume_change_on_forming_from_the_solid_elements_percent": -6.6, "heat_of_formation_kJ_per_mole_of_atoms": -83.14, "energy_above_its_rivals_kJ_per_mole_of_atoms": 0.03, "rivals_lowest_mixture_by_shares_of_the_atoms": {"Pd2Al": 0.75, "PdAl": 0.25}, "largest_move_of_an_atom_on_relaxing_angstrom": 0.01, "largest_strain_of_the_cells_shape_percent": 0.1, "passes_the_test_of_stability": true, "test_of_stability": "On relaxing, no atom moves by over 0.6 Å and the cell's shape strains by at most 12%. The crystal also lies at most 5 kJ for each mole of atoms above its rivals, or, if the compound without additives already lies above its own rivals, at most 5 kJ more than that.", "volume_cubic_angstrom_per_atom": 14.285, "density_g_per_cm3": 8.908, "structure_before_relaxing": {"cell_angstrom": [[5.4247, 0.0, 0.0], [0.0, 10.5951, 0.0], [0.0, 0.0, 4.0768]], "symbols": ["Al", "Al", "Al", "Al", "Al", "Al", "Pd", "Pd", "Pd", "Pd", "Pd", "Pd", "Pd", "Pd", "Pd", "Pd"], "fractional_positions": [[0.0, 0.0, 0.0], [0.5, 0.5, 0.0], [0.16252, 0.35785, 0.5], [0.83748, 0.64215, 0.5], [0.66252, 0.14215, 0.5], [0.33748, 0.85785, 0.5], [0.18613, 0.10633, 0.5], [0.81387, 0.89367, 0.5], [0.68613, 0.39367, 0.5], [0.31387, 0.60633, 0.5], [0.0, 0.5, 0.0], [0.5, 0.0, 0.0], [0.90132, 0.23264, 0.0], [0.09868, 0.76736, 0.0], [0.40132, 0.26736, 0.0], [0.59868, 0.73264, 0.0]]}, "structure_after_relaxing": {"cell_angstrom": [[5.3776, -0.0, 0.0], [-0.0, 10.5024, 0.0], [0.0, 0.0, 4.0469]], "symbols": ["Al", "Al", "Al", "Al", "Al", "Al", "Pd", "Pd", "Pd", "Pd", "Pd", "Pd", "Pd", "Pd", "Pd", "Pd"], "fractional_positions": [[0.0, 0.0, 0.0], [0.5, 0.5, 0.0], [0.16352, 0.35814, 0.5], [0.83648, 0.64186, 0.5], [0.66352, 0.14186, 0.5], [0.33648, 0.85814, 0.5], [0.18674, 0.1061, 0.5], [0.81326, 0.8939, 0.5], [0.68674, 0.3939, 0.5], [0.31326, 0.6061, 0.5], [-0.0, 0.5, 0.0], [0.5, 0.0, 0.0], [0.90345, 0.2327, 0.0], [0.09655, 0.7673, 0.0], [0.40345, 0.2673, 0.0], [0.59655, 0.7327, 0.0]]}, "hill_moduli_GPa": {"young": 148.3, "bulk": 174.3, "shear": 54.6}, "elastic_constants_in_the_relaxed_structures_axes_GPa": [[281.1, 101.1, 136.5, 0.0, -0.0, -0.0], [101.1, 268.8, 152.3, 0.0, -0.0, -0.0], [136.5, 152.3, 238.9, 0.0, -0.0, -0.0], [0.0, 0.0, 0.0, 63.3, -0.0, 0.0], [-0.0, -0.0, -0.0, -0.0, 64.1, -0.0], [-0.0, -0.0, -0.0, 0.0, -0.0, 30.3]], "elasticity": "Voigt order xx, yy, zz, yz, xz, xy, with engineering shears, from stresses under strains of about 1% with the atoms relaxed. The moduli are Hill's means for random grains.", "run_times": ["r²SCAN relaxation of the cell, 2 runs (16 atoms): 35 to 53 s each on 16 vCPUs (AMD EPYC).", "r²SCAN relaxation in a strained cell, 9 runs (16 atoms): 64 to 109 s each on 16 vCPUs (AMD EPYC).", "r²SCAN bands in the DFT code (16 atoms): 29 s on 16 vCPUs (Intel Xeon)."]}